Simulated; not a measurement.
{"formula": "Zr2Pd3Au", "space_group": "P4mm", "property": "Bader charges", "method": {"name": "r²SCAN, with Bader's analysis of the density", "program": "our DFT code", "known_error": "In our tests on over 100 crystals, our DFT code's and VASP's mean charges of an element differed by 0.01 e in the median, and by about 0.3 e at most, in perchlorates, where our DFT code's match a calculation with all the electrons."}, "notes": ["Sites are numbered by element in the order of the structure's list, and are given only where an element's atoms differ by 0.05 e or more.", "A Bader charge is not an oxidation state: in a salt it's usually smaller, and in an alloy it also counts how the atoms share the space.", "Our own script averages the atoms' charges, and gives any maximum of the density on a bond between two like atoms of a non-metal or metalloid to those atoms.", "Electrons between the atoms, as in an electride, count as an atom's unless the density has a maximum there.", "The values leave out spin–orbit coupling."], "structure": {"cell": {"a": 3.486, "c": 8.663}, "sites": [["Zr", "1a", 0, 0, 0], ["Zr", "1b", 0.5, 0.5, 0.4883], ["Pd", "1a", 0, 0, 0.3294], ["Pd", "1a", 0, 0, 0.6542], ["Pd", "1b", 0.5, 0.5, 0.1546], ["Au", "1b", 0.5, 0.5, 0.8262]], "relaxed_in": "r²SCAN", "starting_structure": "a calculated one from the Open Quantum Materials Database"}, "values": {"mean_charges_e": {"Zr": 1.77, "Pd": -0.86, "Au": -0.96}, "charges_of_unlike_sites_e": {"Pd1": -0.91, "Pd2": -0.78, "Pd3": -0.89}, "mean_basin_volumes_Å3": {"Zr": 13.1, "Pd": 19.3, "Au": 21.4}}, "ground_state": {"method": "r²SCAN", "program": "our DFT code", "energy_above_hull_meV_per_atom": 0, "magnetic_order": "none"}, "run_times": {"this_property": ["Our DFT code, r²SCAN single point with Bader charges (6 atoms, 784 k-points): 24 s on 4 vCPUs (AMD EPYC)."]}}